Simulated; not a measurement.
{"material": "amorphous B₅₃C₄₀Si₇ at 2.475 g/cm³", "family": "covalent amorphous films", "design": {"base": "B", "second": "C", "second_percent": 40, "third": "Si", "third_percent": 7, "fourth": null, "fourth_percent": 0, "packing": 90}, "nominal_atomic_percent": {"B": 53.0, "C": 40.0, "Si": 7.0}, "method": "One cell of this glass, which learned potentials quenched from the melt and DFT then relaxed. One cell's values scatter about the glass's. Springs hindered gas molecules from forming while it was hot, and where there is Si they also hinder any O from bonding to C or H. The density is an input. So fast a quench leaves far more dangling bonds than a real film has, and the composition may really crystallise or unmix. VASP then calculated the cells in r²SCAN+rVV10 at one k-point, without spin. A cell counts as relaxed if no force is over 0.15 eV/Å. A learned potential proposes how the ions follow a strain or a field, and directions in which it slides are pinned. That can leave one cell's modulus a fifth too high. The moduli are Voigt's averages, an upper bound. Neighbours are counted within 0.4 Å of the sum of their covalent radii but not across four-membered rings, and their means are over the atoms other than hydrogen. The mean bond length averages each kind of bond's median, and leaves out bonds to hydrogen. The formation energy is from the elements' crystals and molecules, whose runs had their own cutoff and k-meshes, with no correction. The electrons' responses are plain r²SCAN's. The spectrum is of independent electrons on a finer mesh, with the empty bands raised by HSE06's shift. The index is at 633 nm, from ε∞ in a finite field, with that spectrum's dispersion. A defect's absorption can pull a cell's index below √ε∞.", "check_against_measurements": {"summary": "Against measurements on deposited films, at their measured densities, this method's mean error, and its root-mean-square error in a change, were: Young's modulus 15% high and 31% (9 cases, and 4 with no value); index 31% high and 76% (10 cases, and 7 with no value); dielectric constant κ 4% low and 23% (13 cases, and 1 with no value). Over amorphous materials of all sorts, they were 1% high and 2% for 50 bond lengths, and 1% high and 13% for 53 coordination numbers. The index did no better than predicting no change. No formation energy or thermal conductivity was compared.", "properties": {"Young's modulus": {"bar": "missed, with an error in a change of 31%, against a bar of 22% and 143% for predicting no change", "least_change_taken_as_resolved": "37%"}, "dielectric constant κ": {"bar": "missed, with an error in a change of 23%, against a bar of 15% and 40% for predicting no change", "least_change_taken_as_resolved": "27%"}, "mean bond length": {"bar": "missed, with an error in a change of 2.7% among films, against a bar of 2% and 22% for predicting no change", "least_change_taken_as_resolved": "4%"}, "mean coordination number": {"bar": "missed, with an error in a change of 13% (15% among films), against a bar of 10% and 69% for predicting no change", "least_change_taken_as_resolved": "17%"}}, "failed": {"refractive index": "an error in a change of 76%, against a bar of 3.5% and 18% for predicting no change"}}, "atoms_in_the_cell": {"B": 52, "C": 39, "Si": 7}, "density_g_per_cm3": 2.475, "youngs_modulus_gpa": 321.564, "mean_coordination": 4.102, "mean_bond_length_angstrom": 1.691, "formation_energy_ev_per_atom": 0.264, "pressure_gpa": -2.596, "bulk_modulus_gpa": 190.217, "shear_modulus_gpa": 131.978, "failures": [], "structure_from_the_learned_potential": {"cubic_cell_side_angstrom": 9.373, "positions_angstrom": {"B": [[8.731, 4.809, 2.942], [1.333, 1.241, 9.151], [2.45, 2.457, 6.949], [7.965, 1.794, 1.564], [9.083, 0.409, 9.17], [3.302, 8.899, 8.355], [3.925, 5.839, 1.903], [1.247, 3.142, 4.175], [3.581, 4.668, 4.212], [6.379, 7.212, 6.282], [8.622, 8.606, 6.445], [5.863, 2.084, 3.531], [8.244, 6.566, 5.554], [8.312, 3.0, 4.565], [4.15, 0.016, 3.325], [5.764, 2.664, 0.317], [7.407, 2.091, 6.84], [7.717, 8.634, 0.007], [2.763, 5.948, 8.952], [7.378, 1.657, 4.257], [0.034, 1.327, 7.647], [7.723, 7.397, 4.172], [6.09, 4.175, 3.037], [2.319, 5.67, 5.526], [4.185, 1.061, 5.423], [4.769, 8.023, 0.795], [4.145, 7.346, 7.7], [6.489, 0.557, 7.039], [1.597, 2.533, 1.228], [0.072, 2.788, 2.02], [2.85, 9.052, 5.905], [5.124, 2.751, 6.873], [6.57, 4.231, 5.584], [6.467, 8.741, 8.302], [9.366, 6.463, 8.156], [4.986, 0.586, 8.132], [1.535, 0.196, 3.652], [3.921, 4.912, 6.897], [1.678, 6.907, 6.932], [7.28, 4.765, 7.347], [1.268, 7.054, 5.249], [3.709, 1.018, 1.0], [3.131, 1.814, 3.276], [1.249, 5.381, 1.632], [4.905, 5.413, 0.013], [1.302, 0.514, 5.412], [1.256, 5.754, 4.096], [4.081, 3.568, 1.745], [9.262, 7.884, 9.302], [0.359, 1.161, 1.392], [4.165, 2.992, 8.662], [7.759, 1.457, 8.462]], "C": [[7.326, 4.831, 2.193], [2.548, 0.241, 0.086], [5.148, 1.172, 6.628], [4.781, 3.921, 0.374], [9.266, 3.414, 3.458], [4.442, 4.604, 2.903], [1.946, 8.42, 4.698], [3.046, 2.355, 1.842], [8.408, 5.065, 8.354], [9.264, 0.645, 6.11], [4.724, 1.655, 9.188], [7.056, 1.245, 2.795], [3.524, 8.474, 4.505], [6.286, 7.48, 3.665], [2.614, 1.379, 5.776], [3.932, 5.551, 5.442], [1.898, 1.678, 4.365], [8.259, 1.718, 5.552], [3.703, 3.387, 7.204], [1.557, 5.747, 8.022], [4.555, 9.145, 1.821], [7.081, 8.501, 6.772], [0.836, 9.274, 2.349], [7.311, 2.461, 0.272], [6.657, 3.312, 4.29], [0.39, 5.994, 2.806], [2.499, 6.227, 1.143], [4.171, 5.865, 8.111], [1.172, 2.42, 7.867], [2.009, 4.439, 4.517], [2.849, 8.042, 7.128], [0.028, 7.226, 6.45], [4.499, 1.443, 3.93], [4.879, 8.404, 8.612], [5.076, 6.53, 1.116], [7.719, 7.886, 1.361], [7.023, 5.706, 6.09], [0.762, 3.956, 0.972], [6.536, 3.423, 6.971]], "Si": [[0.721, 4.143, 8.424], [6.635, 6.503, 1.996], [6.362, 8.971, 2.443], [8.058, 4.122, 0.569], [9.043, 7.8, 2.679], [4.811, 7.144, 4.978], [1.664, 8.171, 0.948]]}}, "structure_relaxed_by_dft": {"cubic_cell_side_angstrom": 9.373, "positions_angstrom": {"B": [[8.691, 4.817, 2.939], [1.332, 1.24, 9.137], [2.48, 2.457, 6.95], [7.973, 1.822, 1.555], [9.08, 0.425, 9.146], [3.313, 8.897, 8.342], [3.901, 5.88, 1.9], [1.206, 3.154, 4.141], [3.568, 4.696, 4.218], [6.388, 7.199, 6.356], [8.667, 8.543, 6.506], [5.952, 2.082, 3.674], [8.199, 6.635, 5.582], [8.082, 2.859, 4.397], [4.182, 0.008, 3.331], [5.732, 2.7, 0.281], [7.189, 1.991, 6.606], [7.759, 8.607, 0.02], [2.769, 5.952, 8.999], [7.737, 0.941, 4.133], [0.139, 1.264, 7.662], [7.715, 7.513, 4.226], [6.045, 4.313, 3.01], [2.349, 5.643, 5.449], [4.21, 1.066, 5.425], [4.748, 8.064, 0.782], [4.198, 7.365, 7.675], [6.535, 0.511, 7.097], [1.563, 2.574, 1.292], [0.016, 2.784, 2.042], [2.904, 9.035, 5.911], [5.134, 2.796, 6.869], [6.465, 4.32, 5.518], [6.456, 8.739, 8.367], [0.006, 6.438, 8.138], [5.017, 0.633, 8.132], [1.549, 0.179, 3.659], [3.898, 4.953, 6.93], [1.743, 6.823, 6.906], [7.314, 4.761, 7.298], [1.296, 7.03, 5.25], [3.731, 1.058, 0.976], [3.175, 1.872, 3.301], [1.191, 5.401, 1.648], [4.907, 5.48, 0.046], [1.346, 0.492, 5.456], [1.186, 5.78, 4.072], [4.055, 3.617, 1.736], [9.34, 7.886, 9.245], [0.384, 1.167, 1.384], [4.184, 3.039, 8.7], [7.634, 1.383, 8.477]], "C": [[7.296, 4.869, 2.166], [2.578, 0.259, 0.073], [5.205, 1.203, 6.621], [4.796, 3.982, 0.387], [9.167, 3.411, 3.526], [4.424, 4.654, 2.895], [1.971, 8.412, 4.701], [3.036, 2.394, 1.871], [8.394, 5.063, 8.341], [9.313, 0.583, 6.165], [4.704, 1.68, 9.191], [7.123, 1.195, 2.816], [3.564, 8.494, 4.52], [6.268, 7.505, 3.693], [2.655, 1.383, 5.785], [3.966, 5.551, 5.441], [1.919, 1.681, 4.368], [8.189, 1.512, 5.422], [3.727, 3.41, 7.222], [1.566, 5.75, 8.075], [4.518, 9.187, 1.801], [7.138, 8.456, 6.851], [0.869, 9.276, 2.339], [7.27, 2.458, 0.226], [6.534, 3.402, 4.246], [0.329, 6.025, 2.817], [2.476, 6.237, 1.186], [4.165, 5.902, 8.145], [1.176, 2.439, 7.866], [2.003, 4.442, 4.45], [2.868, 8.007, 7.126], [0.036, 7.145, 6.469], [4.55, 1.437, 3.925], [4.885, 8.443, 8.6], [5.056, 6.593, 1.13], [7.704, 7.932, 1.408], [6.981, 5.721, 6.095], [0.729, 3.986, 1.007], [6.571, 3.42, 6.873]], "Si": [[0.716, 4.153, 8.466], [6.619, 6.544, 2.015], [6.323, 8.96, 2.417], [8.026, 4.133, 0.547], [9.031, 7.838, 2.721], [4.845, 7.153, 5.026], [1.689, 8.179, 0.934]]}}, "run_times": ["melt and quenches on learned NEPs in LAMMPS, and an anneal on PET-MAD-S 1.6, 6 runs (98 to 102 atoms): 5,452 to 5,950 s each on 4 vCPUs (AMD EPYC).", "r²SCAN+rVV10 relaxation in VASP, 6 runs (98 to 102 atoms): 224 to 783 s each on 16 vCPUs (AMD EPYC, Intel Xeon).", "r²SCAN response to a field in VASP, 4 runs (98 to 102 atoms): 476 to 787 s each on 16 vCPUs (AMD EPYC, Intel Xeon).", "r²SCAN+rVV10 force constants in VASP, 3 runs (98 to 102 atoms): 371 to 500 s each on 16 vCPUs (AMD EPYC).", "r²SCAN+rVV10 elastic constants in VASP, 6 runs (98 to 102 atoms): 410 to 1,063 s each on 16 vCPUs (AMD EPYC, Intel Xeon).", "HSE06 levels in VASP, 4 runs (98 to 102 atoms): 41 to 58 s each on 16 vCPUs (AMD EPYC, Intel Xeon).", "r²SCAN optical spectrum in VASP, 4 runs (98 to 102 atoms): 190 to 253 s each on 16 vCPUs (AMD EPYC, Intel Xeon).", "r²SCAN+rVV10 force constants in VASP, with no result: 300 s on 16 vCPUs (AMD EPYC)."]}